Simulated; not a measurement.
{"formula": "Al4CO4", "space_group": "Cmc2_1", "property": "Bader charges", "method": {"name": "r²SCAN, with Bader's analysis of the density", "program": "our DFT code", "known_error": "In our tests on over 100 crystals, our DFT code's and VASP's mean charges of an element differed by 0.01 e in the median, and by about 0.3 e at most, in perchlorates, where our DFT code's match a calculation with all the electrons."}, "notes": ["A Bader charge is not an oxidation state: in a salt it's usually smaller, and in an alloy it also counts how the atoms share the space.", "Our own script averages the atoms' charges, and gives any maximum of the density on a bond between two like atoms of a non-metal or metalloid to those atoms.", "The remaining notes are on the crystal's structure and ground state.", "The gap in r²SCAN is typically 20 to 30% too narrow, by our tests."], "values": {"mean_charges_e": {"Al": 2.5, "C": -3.05, "O": -1.74}, "mean_basin_volumes_Å3": {"Al": 4.0, "C": 26.4, "O": 17.2}}, "structure": {"cell": {"a": 5.737, "b": 8.538, "c": 9.095}, "sites": [["Al", "4a", 0, 0.0619, 0], ["Al", "4a", 0, 0.3986, 0.0804], ["Al", "8b", 0.2288, 0.3359, 0.7904], ["C", "4a", 0, 0.1952, 0.1747], ["O", "4a", 0, 0.1952, 0.8448], ["O", "4a", 0, 0.4419, 0.7008], ["O", "8b", 0.2449, 0.0652, 0.4661]], "relaxed_in": "r²SCAN", "starting_structure": "a measured one from the Crystallography Open Database"}, "ground_state": {"method": "r²SCAN", "program": "our DFT code", "energy_above_hull_meV_per_atom": 0, "magnetic_order": "none"}, "run_times": {"this_property": ["Our DFT code, r²SCAN single point with Bader charges (18 atoms, 180 k-points): 21 s on 4 vCPUs (AMD EPYC)."]}}